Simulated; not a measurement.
{"formula": "Li4PbNiO6", "space_group": "C2", "property": "orbital make-up of the electronic states", "method": {"name": "r²SCAN+U (U = 2.4 eV on Ni), with Löwdin's projections of the states", "program": "our DFT code", "known_error": "In our tests on eleven compounds of Cr to Ni, VASP's U, which acts on other orbitals than our DFT code's, gave the d states 1 to 9 points more of the valence edge, in one made the lowest empty state another band's, and moved the d states' centre up by up to 0.4 eV and the anion's p down by up to 0.6 in the five where those were compared, while another choice of orbitals often changes a share by 10 to 60% of itself."}, "notes": ["Our DFT code projects the states on free atoms' orbitals, made orthogonal by Löwdin's method, and our own script averages over energy, so counts and shares are approximate.", "A shell's centre is the mean energy of the middle 80% of its filled states, over all its element's atoms, and its marks are the means around their 10% and 90% points. Its count includes its share of the bonds, so a formally empty shell has one too.", "What a shell has below the lowest energy that is counted, as in the 2s bands of N, O and F, is left out, so its count can be short.", "Energies are from the valence-band top, and states are counted down to −12 eV, or −17 for Pb 6s. A shell may have gaps between its marks, so its centre is a mean and needn't be a level. Weight in a distant band can pull a mark far out, and the centre too.", "The U lowers the filled states of the shell that it acts on and raises the empty ones, so these figures depend on its size.", "The shares of the highest filled and the lowest empty state are means over any states that are degenerate with them. Those within 0.3 eV can differ, since a flatter band nearby can outweigh that state.", "The rest of the states lies in shells that aren't named, such as most elements' outer s, or in no orbital, as between the atoms. Most metals' empty p shells aren't projected on, so their neighbours' counts and shares take in part of that weight.", "These states are calculated without spin–orbit coupling, which would split Pb 6p.", "The remaining notes are on the crystal's structure and ground state.", "In a compound of low-spin Fe, Co or Ni without moments, the gap in r²SCAN+U can be too wide as well as too narrow."], "values": {"filled_shells": {"Pb 6s": {"electrons_per_atom": 0.9, "centre_eV": -6.78, "lower_mark_eV": -7.1, "upper_mark_eV": -3.8}, "Pb 6p": {"electrons_per_atom": 0.9, "centre_eV": -3.4, "lower_mark_eV": -4.9, "upper_mark_eV": -1.4}, "Ni 3d": {"electrons_per_atom": 8.0, "centre_eV": -3.4, "lower_mark_eV": -4.8, "upper_mark_eV": -1.1}, "O 2p": {"electrons_per_atom": 5.0, "centre_eV": -1.96, "lower_mark_eV": -4.5, "upper_mark_eV": -0.4}}, "shares_within_0.3_eV_of_the_valence_band_top_percent": {"O 2p": 95, "Ni 3d": 3, "the rest": 3}, "shares_within_0.3_eV_of_the_conduction_band_bottom_percent": {"Ni 3d": 47, "O 2p": 44, "Pb 6p": 2, "the rest": 7}, "shares_of_the_highest_filled_state_percent": {"O 2p": 97, "Ni 3d": 1, "the rest": 2}, "shares_of_the_lowest_empty_state_percent": {"Ni 3d": 49, "O 2p": 39, "Pb 6p": 3, "the rest": 9}}, "structure": {"cell": {"a": 5.163, "b": 9.159, "c": 5.076, "beta": 107.96}, "sites": [["Li", "2a", 0, 0, 0], ["Li", "2a", 0, 0.2773, 0], ["Li", "2a", 0, 0.6135, 0], ["Li", "2b", 0, 0.4675, 0.5], ["Pb", "2b", 0, 0.8016, 0.5], ["Ni", "2b", 0, 0.1314, 0.5], ["O", "4c", 0.2162, 0.276, 0.7323], ["O", "4c", 0.2292, 0.1318, 0.274], ["O", "4c", 0.2185, 0.9855, 0.7326]], "relaxed_in": "r²SCAN+U (U = 2.4 eV on Ni)", "starting_structure": "a calculated one from the Open Quantum Materials Database"}, "ground_state": {"method": "r²SCAN+U", "program": "our DFT code", "energy_above_hull_meV_per_atom": 26, "magnetic_order": "none"}, "run_times": {"this_property": ["Our DFT code, r²SCAN+U single point with density of states (12 atoms, 180 k-points, 2,028-point k-mesh for the density of states): 60 s on 16 vCPUs (Intel Xeon)."]}}